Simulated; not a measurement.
{"material": "amorphous SiO₂/largely crystalline HfO₂ with an oxide layer of 50% Mg and 50% Ti", "family": "dipole layers between amorphous silica and largely crystalline hafnia", "design": {"dopant": "Mg", "codopant": "Ti", "share": 50}, "added_cations_1e14_per_cm2": {"Mg": 3.63, "Ti": 3.63}, "method": "Learned potentials made this structure. NEP89 quenched the two films, and PET-MAD relaxed them, and then, with every mass set to 25 u, melted the middle of the stack at 5000 K, held it at 3200 K for 4.5 ps, cooled it to 1400 K in 9 ps and then to 100 K, and relaxed it. r²SCAN at 500 eV (PAW, Γ point, dipole correction) then relaxed it for up to 12 steps, towards 0.12 eV/Å. Atoms tagged 0 stayed where the potentials put them, and those tagged 2 moved as one body. The undoped stacks' and crystalline oxides' values were calculated beforehand in the DFT code, with the same PAW files. A threshold shift is the vacuum step of a blank, which is the same stack with a layer of HfO₂, less this stack's.", "check_against_measurements": "This method missed its check: for six elements, differences between mean shifts were 0.32 V off, where 0.25 was allowed and predicting no change gives 0.44. That supports a large change's direction, and not its size. The other quantities are unchecked. Measured with Ti alone, in other stacks: about +0.25 V for 1 nm of its oxide (Maeng et al., Applied Physics Letters 96, 082905, 2010).", "limits": "There is no silicon channel, gate metal or fixed charge, and the layer was put at the interface by hand. The potentials have no explicit long-range electrostatics. PET-MAD's energies favour large dipoles more than r²SCAN's do, so it probably exaggerates differences between layers. The slab's free faces can set its gap. The melt's height is fixed by an assumed volume for each oxide, which the added thickness mostly repeats.", "note": "This is one small glass. Its step scatters from glass to glass by 0.6 to 1.2 V, depending on the layer, so only the mean of many is a prediction. A state's shares are as the DFT code divides it among the atoms, and another division would give other shares.", "zero_of_the_shifts": "The blank only adds HfO₂ to HfO₂, which should shift nothing, yet its vacuum step lies 0.26 ± 0.05 V from that of the stack with no layer, for an unknown cause. So the zero of these shifts is unsure by about that much, and those from the blank were mostly more negative than the measured ones. This layer's mean shift is negative from the blank and positive from the stack with no layer, so the calculation doesn't show which way it moves a threshold.", "threshold_shift_of_all_cells_V": {"mean": -0.203, "standard_error": 0.084, "cells": 128, "mean_from_the_stack_with_no_layer": 0.062}, "r2SCAN": {"vacuum_step_hafnia_less_silica_eV": -1.372, "slab_gap_eV": 3.094, "highest_filled_state_shares": {"O": 0.94, "Si": 0.04, "Hf": 0.0, "Mg": 0.02, "Ti": 0.0}, "lowest_empty_state_shares": {"O": 0.19, "Si": 0.0, "Hf": 0.02, "Mg": 0.0, "Ti": 0.79}, "threshold_shift_V": -0.458, "largest_force_left_eV_per_angstrom": 0.116, "dopants": {"Mg": {"effective_coordination_number": 4.03, "oxygen_bond_angstrom": 1.994, "share_of_its_oxygens_on_Si": 0.47, "share_of_its_oxygens_on_Hf": 0.71}, "Ti": {"effective_coordination_number": 4.7, "oxygen_bond_angstrom": 1.908, "share_of_its_oxygens_on_Si": 0.12, "share_of_its_oxygens_on_Hf": 0.76}}, "Si_O_Si_bridges": 44, "oxygens_on_one_Si": 8, "O_O_bonds": 0}, "structure_from_the_learned_potentials": {"cell_angstrom": [10.5, 10.5, 29.0], "elements": "O O Si O O Si O O O O Si Si O Si O O Si Si Si O Si O O O Si Si O O O O Si Si O O O O Si O O O O O Si O Si Si O Si O O O O Si O O O O O O O O Si O Si Si Si O O Si O O O O O Hf O O O O O O Hf Hf Hf Hf O Hf Hf O O O O O O O Hf O Hf O O O O O O Hf O Hf Hf O O Hf O Hf O O O O O Hf Hf Hf O O Hf O O O Hf O O O Hf Hf O O Hf O O O O Hf Hf O O Mg Ti O Mg O Ti Mg Ti O O O O O O O O O Mg O Ti", "tags": "10011100110111100111001010010100011010000001010000110001011001111111010121122121211112211111222221211221122211222122111111112222111221221211222211111111111111111111", "positions_angstrom": [[9.794, 4.498, 12.238], [4.109, 6.675, 7.621], [1.584, 4.051, 8.144], [9.689, 1.872, 13.076], [7.763, 5.838, 11.019], [2.477, 3.406, 10.855], [2.352, 7.379, 5.868], [8.678, 5.124, 7.761], [3.283, 2.212, 10.137], [5.221, 10.386, 16.307], [1.629, 8.667, 6.588], [8.818, 5.794, 12.266], [9.698, 7.144, 12.234], [1.887, 8.698, 9.782], [1.082, 8.25, 17.324], [1.655, 8.47, 8.214], [7.398, 9.168, 8.677], [6.479, 9.589, 14.131], [7.88, 9.872, 11.708], [4.879, 2.174, 12.57], [3.836, 0.393, 6.446], [2.869, 3.189, 7.676], [5.714, 4.46, 13.48], [0.127, 3.354, 7.98], [6.933, 4.888, 14.484], [7.943, 5.652, 6.397], [7.91, 9.407, 5.577], [0.381, 8.656, 10.424], [6.96, 10.434, 7.757], [2.828, 7.667, 10.505], [5.672, 6.67, 8.04], [6.789, 10.482, 6.136], [5.194, 10.15, 5.896], [2.38, 10.254, 9.936], [6.169, 8.395, 15.164], [5.534, 3.272, 6.802], [10.477, 8.532, 11.96], [0.074, 8.82, 6.1], [6.182, 8.06, 8.736], [6.534, 6.389, 6.709], [7.602, 4.289, 5.525], [2.514, 9.981, 6.194], [3.943, 3.288, 6.446], [4.767, 7.217, 13.081], [9.007, 8.393, 6.303], [5.459, 0.764, 12.094], [3.984, 0.674, 8.051], [2.973, 6.073, 6.615], [8.116, 2.613, 7.428], [3.692, 1.853, 5.692], [7.674, 3.562, 15.045], [1.834, 4.358, 9.72], [9.042, 3.619, 8.275], [3.614, 4.779, 5.792], [7.008, 1.477, 5.492], [4.84, 0.264, 10.674], [8.846, 6.849, 5.75], [3.532, 4.247, 11.814], [6.039, 3.807, 10.965], [8.65, 8.45, 7.901], [5.913, 5.393, 9.009], [3.627, 0.711, 9.651], [7.085, 0.779, 11.863], [0.044, 3.134, 12.734], [5.041, 3.736, 12.214], [7.014, 4.734, 10.087], [9.447, 9.818, 12.22], [8.27, 3.708, 9.706], [7.038, 2.917, 6.262], [7.849, 9.469, 10.172], [1.665, 5.462, 7.366], [2.446, 6.703, 14.13], [0.363, 6.038, 23.502], [0.482, 6.301, 15.712], [2.664, 4.329, 19.347], [8.003, 7.78, 21.493], [5.283, 0.784, 21.688], [1.248, 2.808, 11.691], [8.047, 2.528, 23.448], [0.817, 0.04, 18.827], [0.358, 2.538, 23.507], [5.067, 9.682, 18.176], [2.778, 7.631, 19.131], [8.506, 4.211, 19.184], [4.487, 7.014, 14.873], [0.356, 9.541, 23.508], [6.755, 4.279, 23.075], [8.174, 7.817, 19.379], [9.022, 9.518, 19.843], [5.175, 10.326, 13.428], [6.298, 5.886, 15.611], [3.803, 6.089, 19.862], [8.003, 4.277, 21.49], [8.047, 9.524, 23.454], [5.282, 4.284, 21.685], [1.505, 7.79, 23.079], [0.033, 0.786, 21.691], [2.382, 1.014, 19.416], [2.753, 7.795, 21.492], [3.722, 9.516, 19.793], [3.996, 4.039, 17.862], [8.003, 0.776, 21.495], [5.282, 7.787, 21.687], [1.846, 3.488, 16.526], [7.811, 1.873, 16.017], [0.03, 7.789, 21.692], [4.167, 2.535, 21.974], [6.754, 7.78, 23.078], [5.556, 2.618, 16.447], [7.731, 2.528, 17.942], [1.503, 0.789, 23.082], [8.052, 6.024, 23.448], [9.418, 2.533, 21.977], [9.221, 2.462, 19.908], [5.606, 2.532, 23.502], [2.799, 9.54, 23.453], [6.173, 0.801, 19.035], [4.083, 2.563, 19.875], [5.615, 2.868, 18.473], [1.317, 8.136, 15.05], [10.459, 10.004, 17.096], [1.507, 5.964, 18.671], [1.218, 8.652, 12.984], [8.17, 0.848, 19.269], [2.754, 4.287, 21.489], [2.804, 6.039, 23.443], [2.801, 2.542, 23.451], [9.42, 6.033, 21.976], [9.132, 6.083, 19.851], [3.982, 7.994, 17.681], [8.538, 0.101, 17.448], [9.416, 9.536, 21.98], [6.752, 0.779, 23.08], [9.844, 1.647, 15.826], [5.61, 6.033, 23.499], [4.171, 6.036, 21.971], [6.582, 4.49, 19.034], [0.032, 4.284, 21.691], [0.892, 3.509, 14.125], [3.175, 1.905, 15.043], [1.508, 4.286, 23.077], [4.166, 9.536, 21.978], [5.605, 9.532, 23.506], [2.753, 0.793, 21.496], [7.236, 7.436, 16.47], [3.511, 0.208, 15.832], [9.598, 4.781, 17.604], [9.484, 0.245, 14.038], [8.966, 7.483, 17.52], [0.002, 6.326, 17.447], [1.773, 5.058, 14.906], [1.164, 2.224, 15.511], [6.582, 8.294, 18.341], [7.218, 8.904, 12.827], [3.484, 0.688, 17.75], [8.012, 5.782, 13.666], [7.511, 0.261, 14.721], [10.113, 9.239, 15.185], [3.776, 4.944, 15.262], [1.499, 2.765, 19.336], [1.52, 0.374, 16.052], [2.995, 7.424, 12.34], [3.208, 8.919, 15.214], [3.868, 3.409, 16.093]]}, "structure_after_r2SCAN": {"cell_angstrom": [10.5, 10.5, 29.0], "elements": "O O Si O O Si O O O O Si Si O Si O O Si Si Si O Si O O O Si Si O O O O Si Si O O O O Si O O O O O Si O Si Si O Si O O O O Si O O O O O O O O Si O Si Si Si O O Si O O O O O Hf O O O O O O Hf Hf Hf Hf O Hf Hf O O O O O O O Hf O Hf O O O O O O Hf O Hf Hf O O Hf O Hf O O O O O Hf Hf Hf O O Hf O O O Hf O O O Hf Hf O O Hf O O O O Hf Hf O O Mg Ti O Mg O Ti Mg Ti O O O O O O O O O Mg O Ti", "tags": "10011100110111100111001010010100011010000001010000110001011001111111010121122121211112211111222221211221122211222122111111112222111221221211222211111111111111111111", "positions_angstrom": [[9.597, 4.398, 12.239], [4.109, 6.675, 7.621], [1.584, 4.051, 8.144], [10.133, 1.855, 13.484], [7.703, 5.851, 11.031], [2.44, 3.443, 10.831], [2.352, 7.379, 5.868], [8.678, 5.124, 7.761], [3.227, 2.246, 10.11], [4.875, 10.52, 16.454], [1.629, 8.667, 6.588], [8.717, 5.78, 12.301], [9.629, 7.127, 12.248], [1.76, 8.777, 9.793], [0.746, 8.445, 17.593], [1.655, 8.47, 8.214], [7.398, 9.168, 8.677], [6.235, 9.624, 14.123], [7.7, 9.848, 11.732], [4.802, 2.219, 12.588], [3.836, 0.393, 6.446], [2.869, 3.189, 7.676], [5.56, 4.549, 13.503], [0.127, 3.354, 7.98], [6.765, 4.952, 14.534], [7.943, 5.652, 6.397], [7.91, 9.407, 5.577], [0.247, 8.759, 10.455], [6.96, 10.434, 7.757], [2.668, 7.789, 10.609], [5.672, 6.67, 8.04], [6.789, 10.482, 6.136], [5.194, 10.15, 5.896], [2.237, 10.345, 9.874], [5.886, 8.514, 15.223], [5.534, 3.272, 6.802], [10.316, 8.582, 11.985], [0.074, 8.82, 6.1], [6.182, 8.06, 8.736], [6.534, 6.389, 6.709], [7.602, 4.289, 5.525], [2.514, 9.981, 6.194], [3.943, 3.288, 6.446], [4.532, 7.259, 13.155], [9.007, 8.393, 6.303], [5.311, 0.795, 12.084], [3.984, 0.674, 8.051], [2.973, 6.073, 6.615], [8.116, 2.613, 7.428], [3.692, 1.853, 5.692], [7.412, 3.581, 15.119], [1.814, 4.408, 9.706], [9.042, 3.619, 8.275], [3.614, 4.779, 5.792], [7.008, 1.477, 5.492], [4.717, 0.279, 10.668], [8.846, 6.849, 5.75], [3.473, 4.277, 11.789], [6.009, 3.82, 11.003], [8.65, 8.45, 7.901], [5.913, 5.393, 9.009], [3.539, 0.74, 9.622], [6.95, 0.78, 11.881], [0.104, 3.239, 12.772], [4.97, 3.783, 12.225], [6.982, 4.728, 10.097], [9.25, 9.844, 12.286], [8.239, 3.712, 9.698], [7.038, 2.917, 6.262], [7.778, 9.464, 10.195], [1.665, 5.462, 7.366], [2.181, 6.869, 14.282], [-0.21, 6.31, 23.596], [0.208, 6.552, 15.86], [2.231, 4.552, 19.433], [7.431, 8.051, 21.587], [4.71, 1.056, 21.782], [1.176, 2.852, 11.634], [7.475, 2.8, 23.542], [0.306, 0.386, 18.778], [-0.215, 2.81, 23.601], [4.628, 9.86, 18.301], [2.245, 7.901, 19.186], [7.958, 4.466, 19.23], [4.244, 7.086, 14.936], [-0.217, 9.813, 23.602], [6.183, 4.551, 23.169], [7.73, 8.093, 19.474], [8.549, 9.802, 19.96], [4.961, 10.334, 13.37], [6.13, 5.995, 15.623], [3.269, 6.337, 19.956], [7.431, 4.549, 21.584], [7.475, 9.796, 23.548], [4.71, 4.556, 21.779], [0.933, 8.061, 23.173], [-0.54, 1.058, 21.785], [1.895, 1.265, 19.46], [2.18, 8.067, 21.586], [3.182, 9.772, 19.874], [3.468, 4.128, 17.876], [7.43, 1.048, 21.589], [4.71, 8.059, 21.781], [1.39, 3.452, 16.42], [7.41, 1.893, 16.13], [-0.542, 8.061, 21.786], [3.595, 2.806, 22.068], [6.181, 8.051, 23.172], [5.112, 2.726, 16.491], [7.27, 2.716, 17.989], [0.931, 1.061, 23.176], [7.48, 6.295, 23.542], [8.846, 2.805, 22.071], [8.694, 2.752, 19.999], [5.034, 2.804, 23.596], [2.226, 9.812, 23.547], [5.708, 1.001, 19.156], [3.587, 2.796, 19.962], [5.11, 3.005, 18.516], [1.075, 8.374, 15.132], [9.95, 10.11, 17.159], [1.021, 6.113, 18.746], [1.006, 8.774, 13.058], [7.703, 1.107, 19.369], [2.181, 4.559, 21.583], [2.231, 6.311, 23.537], [2.228, 2.814, 23.545], [8.848, 6.305, 22.07], [8.567, 6.329, 19.949], [3.542, 8.205, 17.808], [8.028, 0.276, 17.543], [8.844, 9.808, 22.074], [6.18, 1.051, 23.174], [9.475, 1.592, 15.949], [5.037, 6.304, 23.593], [3.598, 6.308, 22.065], [6.03, 4.632, 19.104], [-0.54, 4.556, 21.785], [0.882, 3.802, 14.067], [2.819, 1.916, 15.01], [0.936, 4.558, 23.171], [3.594, 9.808, 22.072], [5.033, 9.804, 23.6], [2.181, 1.065, 21.59], [6.966, 7.604, 16.545], [3.146, 0.312, 15.91], [8.973, 5.18, 17.644], [9.213, 0.265, 14.133], [8.664, 7.925, 17.639], [-0.394, 6.59, 17.548], [1.474, 5.258, 15.109], [0.752, 2.199, 15.308], [6.149, 8.458, 18.415], [7.01, 8.899, 12.85], [3.036, 0.902, 17.798], [7.912, 5.763, 13.702], [7.227, 0.323, 14.712], [9.723, 9.237, 15.273], [3.497, 5.032, 15.333], [1.028, 3.019, 19.415], [1.145, 0.283, 15.941], [2.765, 7.558, 12.45], [3.012, 9.027, 15.263], [3.424, 3.462, 16.111]]}, "run_times": ["melt and quench of 2 cells with the learned potential PET-MAD, 64 runs (164 atoms): 3,174 to 5,339 s each on 4 vCPUs (AMD EPYC, Intel Xeon).", "r²SCAN relaxation, 128 runs (164 atoms): 105 to 850 s each on 16 vCPUs (AMD EPYC, Intel Xeon).", "HSE06 single point, 4 runs (164 atoms): 424 to 1,184 s each on 16 vCPUs (AMD EPYC, Intel Xeon)."]}